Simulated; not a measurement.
{"formula": "Ca6Au5P", "space_group": "Cmmm", "property": "relaxed structure and formation energy", "method": {"name": "r²SCAN", "program": "dft", "known_error": "On alloys and other crystals with few anions or none in our tests, it missed measured formation enthalpies by 0.05 eV per atom and volumes by 1.5% on average. Its competing phases and elements may have used any of our builds. Put on one zero, their energies agreed within 0.13 meV per atom in nine of ten, but about one magnetic run in fifty ended in another state."}, "notes": ["A learned potential took the relaxation's first steps, and DFT finished it. No distortion of lower symmetry was looked for, except any that an order of spins or orbitals brings, so the crystal may be unstable against one.", "The values with spin–orbit coupling rest on a further run, with no atom moved. All the others leave it out.", "The hull is built from a list of measured and predicted phases of these elements, in the same method. Most of those were relaxed by a learned potential and then loosely by DFT, which in a few left the potential's cell as it was.", "In our tests the cohesive energies of 22 transition metals missed by 0.4 eV per atom on average, and a compound carries its elements' errors in proportion.", "The states at the Fermi level are averaged over about 0.1 eV.", "A label such as Ca1 counts that element's sites, in the structure's order.", "The formation energy is relative to fcc Ca, fcc Au and black P (measured enthalpies usually start from red P or else from white P, which lies higher).", "Our list of phases has no other structure of this formula, so none was compared."], "values": {"formation_energy_eV_per_atom": -0.891, "energy_above_hull_meV_per_atom": 53, "cohesive_energy_eV_per_atom": 3.64, "band_gap_eV": 0.0, "states_at_fermi_level_per_eV_per_atom": 0.44, "unenhanced_sommerfeld_coefficient_mJ_per_K2_per_mol_of_atoms": 1.05, "density_g_per_cm3": 7.5, "volume_Å3_per_atom": 23.17, "magnetic_order": "none", "formation_energy_with_spin_orbit_eV_per_atom": -0.89, "band_gap_with_spin_orbit_eV": 0.0, "states_at_fermi_level_with_spin_orbit_per_eV_per_atom": 0.4, "dimensions_of_bonding": 3, "is_polar": false, "nearest_neighbours_Å": {"Ca–Au": 3.04, "Ca–P": 3.06}, "neighbours": {"Ca1": "2 P at 3.06 Å, 6 Au (2 at 3.12, 2 at 3.19 and 2 at 3.26 Å) and 5 Ca (1 at 3.48 and 4 at 3.54 Å)", "Ca2": "7 Au at 3.04 to 3.17 Å, 1 P at 3.07 Å and 4 Ca (2 at 3.54, 1 at 3.59 and 1 at 3.60 Å)", "Au1": "8 Ca (4 at 3.07 and 4 at 3.12 Å) and 4 Au at 3.61 Å", "Au2": "8 Ca (4 at 3.09, 2 at 3.17 and 2 at 3.19 Å) and 6 Au (2 at 3.56, 2 at 3.60 and 2 at 3.61 Å)", "Au3": "8 Ca (2 at 3.04, 4 at 3.10 and 2 at 3.26 Å) and 4 Au (2 at 3.32 and 2 at 3.60 Å)", "P": "8 Ca (4 at 3.06 and 4 at 3.07 Å) [PCa₈ cube]"}, "lowest_mixture_of_other_formulas": [{"formula": "CaAu", "space_group": "P2_1/m", "share_of_atoms": 0.556, "formation_energy_eV_per_atom": -0.853, "structure_is_by_analogy": true}, {"formula": "Ca7Au10", "space_group": "Cmce", "share_of_atoms": 0.236, "formation_energy_eV_per_atom": -0.817, "structure_is_by_analogy": true}, {"formula": "Ca3P2", "space_group": "C2/m", "share_of_atoms": 0.208, "formation_energy_eV_per_atom": -1.334, "structure_is_from": "OQMD"}], "energy_above_that_mixture_meV_per_atom": 53}, "structure": {"cell": {"a": 5.027, "b": 15.395, "c": 7.186}, "sites": [["Ca", "4k", 0, 0, 0.2581], ["Ca", "8n", 0, 0.3384, 0.2498], ["Au", "2b", 0.5, 0, 0], ["Au", "4i", 0, 0.1683, 0], ["Au", "4j", 0, 0.1795, 0.5], ["P", "2c", 0.5, 0, 0.5]], "relaxed_in": "r²SCAN", "before_relaxation": {"source": "a calculated one from the Alexandria database", "space_group": "Cmmm", "cell": {"a": 5.059, "b": 15.473, "c": 7.275}, "sites": [["Ca", "4k", 0, 0, 0.2602], ["Ca", "8n", 0, 0.338, 0.2507], ["Au", "2b", 0.5, 0, 0], ["Au", "4i", 0, 0.1667, 0], ["Au", "4j", 0, 0.1778, 0.5], ["P", "2c", 0.5, 0, 0.5]]}}, "notes_on_the_results": {"notes": ["No lower state came from starting with parallel spins."]}, "run_times": {"relaxation_and_ground_state": ["The learned potential PET-MAD, first guess at the structure, which DFT may not use (12 atoms): 13 s on 4 vCPUs (AMD EPYC).", "r²SCAN single point, 4 runs (12 atoms): from 20 s (48 k-points, spin-polarised) to 25 s (144 k-points, spin-polarised, light settings) on 4 vCPUs (AMD EPYC), summing to 88 s.", "r²SCAN single point (12 atoms, 320 k-points): 12 s on 16 vCPUs (AMD EPYC).", "r²SCAN relaxation, 2 runs (12 atoms): 12 s (144 k-points, 5 steps) and 14 s (320 k-points, 4 steps) on 16 vCPUs (AMD EPYC).", "r²SCAN single point with band energies (12 atoms, 160 k-points, bands at 152 k-points): 19 s on 16 vCPUs (AMD EPYC).", "r²SCAN single point with density of states (12 atoms, 72 k-points, 576-point k-mesh for the density of states): 14 s on 16 vCPUs (AMD EPYC).", "r²SCAN+SOC single point with density of states (12 atoms, 72 k-points, 576-point k-mesh for the density of states): 45 s on 16 vCPUs (AMD EPYC).", "Together these used 38 vCPU-minutes."]}}